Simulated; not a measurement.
{"formula": "CuZn2AlTe4", "space_group": "I-42m", "property": "point defect", "of": {"defect": "interstitial H"}, "method": {"name": "r²SCAN+rVV10 supercell at one k-point, searched from several starting structures in PBEsol, corrected for its size, and set against HSE06's band edges", "program": "VASP 6.6.1, with our DFT code for the band edges and the permittivity, and pydefect 0.10.1 for the correction", "known_error": "Hydrogen's levels were 0.07 eV from measured ones on average in eight semiconductors; formation energies were 0.5 eV off for Schottky and Frenkel pairs, nearly all in halides, and a like calculation of neutral oxygen vacancies was 0.8 eV off."}, "notes": ["Charges from +1 to −3 were calculated, in a supercell of 48 atoms whose images lie 11.3 Å apart. There, at one mean-value k-point, away from Γ, VASP relaxed 17 defect structures with PBEsol, and then, with r²SCAN+rVV10, the best at each charge that the defect held. A relaxation stops, often at its first step in the second functional, once it is predicted to gain under 4 meV more in the first or 8 meV in the second, and that gain is counted. One that runs out of steps may have up to 50 meV left. The size correction (after Kumagai and Oba) uses a static permittivity of 10.2 to 10.3 by axis.", "H₂ is taken as no richer than at 1000 K and 1 bar, and all else is at 0 K.", "Only its likeliest places were calculated, so a lower one may have been missed. Only the nearest neighbours are listed, so longer bonds may be left out.", "The remaining notes are on the crystal's structure and ground state.", "r²SCAN+rVV10 puts Cu's and Ag's filled d levels too high, so such a compound's gap is typically 0.6 to 1.1 eV too narrow, and can close.", "With spin–orbit coupling a gap in r²SCAN+rVV10 is usually too narrow, so it needn't be nearer the real one than the gap without."], "structure": {"cell": {"a": 6.049, "c": 12.053}, "sites": [["Cu", "2a", 0, 0, 0], ["Zn", "4d", 0, 0.5, 0.25], ["Al", "2b", 0, 0, 0.5], ["Te", "8i", 0.2457, 0.2457, 0.1226]], "relaxed_in": "r²SCAN+rVV10", "starting_structure": "a calculated one from the Alexandria database"}, "values": {"host_band_gap_eV": 2.26, "stable_charges": [1, -1], "transition_levels": [{"charges": "+1/-1", "above_valence_band_eV": 0.78, "below_conduction_band_eV": 1.48}], "formation_energy_with_fermi_level_at_valence_band_top_eV": {"+1": 1.25, "-1": 2.81, "-2": 5.83, "-3": 8.1}, "formation_energy_with_fermi_level_in_mid_gap_eV": 1.68, "growth_for_these_energies": {"favours_the_defect": "most", "chemical_potentials_from_elements_at_0_K_eV": {"H": -0.71}, "in_equilibrium_with": ["H₂ gas at 1000 K and 1 bar"]}}, "ground_state": {"method": "r²SCAN+rVV10", "program": "our DFT code", "energy_above_hull_meV_per_atom": 0, "magnetic_order": "none"}, "notes_on_the_results": {"notes": ["Aligned by the mean electrostatic potential, HSE06's valence-band top lies 0.41 eV below r²SCAN+rVV10's, and its conduction-band bottom 0.16 eV above r²SCAN+rVV10's, whose gap is 1.70 eV with the supercell's settings. These values leave out spin–orbit coupling, which narrows the ground state's gap by 0.18 eV. Unless it is said below, a deep level stays put while those edges move, so its depth changes by that edge's shift.", "The level (+1/−1) takes more than one electron at once (negative U), and there the charge 0 lies 0.22 eV higher with its hole self-trapped (and its self-interaction taken out).", "At a charge of +1, it has 1 Cu at 1.70 Å and 1 Te at 1.76 Å. At a charge of −1, it has 1 Cu at 1.65 Å and 1 Al at 1.66 Å, and one Cu atom has moved 1.1 Å towards it.", "At a charge of −3 it or the atoms near it can rearrange, but the best such structure that was found misses being stable by 0.78 eV where it comes nearest: it has 1 Al at 1.70 Å and 1 Zn at 1.77 Å, and one Al atom has moved 1.9 Å off its site.", "The following capture's numbers are only for information, and aren't settled, since one of its two states is never stable. At a charge of 0 the defect can capture an electron from the conduction-band bottom, which frees 1.70 eV. The atoms then move, by 4.4 amu^½ Å in mass-weighted distance, and give 0.48 eV to phonons, so the emission peaks at 1.22 eV. Of that relaxation, 0.06 eV is the correction for the cell's size, mostly for the ions' polarisation beyond it. The motion and its forces are only those within the cell. By the forces that set off that motion, the phonons' mean energy is 72 meV, and so the Huang–Rhys factor is 6.7. That makes the band 0.44 eV wide at half its height in the cold, and 0.46 eV at 300 K. The two states' parabolas cross 0.77 eV up, which is the classical barrier to capture without light. Any error in HSE06's gap passes into these energies. This capture is at the level (0/−1), 0.56 eV above the valence-band top and 1.70 eV below the conduction-band bottom. That isn't among the levels above, since the state at a charge of 0 misses being stable by 0.22 eV where it comes nearest. In that state the hole traps itself. 53% of its orbital is on one Cu, with 10% on one H and 8% on one Te nearby. The Cu's bond to H, of 1.65 Å, hardly changes, and its 3 bonds to Te, of 2.56 Å, lengthen by 0.03 Å. The Cu moves 0.27 Å relative to those neighbours.", "With the Fermi level at the valence-band top, the formation energy is 2.24 eV at a charge of 0. By these runs that charge is never stable."]}, "run_times": {"this_property": ["Our DFT code, r²SCAN single point, 2 runs (8 atoms): 7 s (75 k-points) and 10 s (200 k-points) on 4 vCPUs (AMD EPYC).", "Our DFT code, r²SCAN single point with band energies, 3 runs (8 atoms, 75 k-points): from 7 s (bands at 13 k-points) to 11 s (bands at 49 k-points) on 4 vCPUs (AMD EPYC), summing to 27 s.", "Our DFT code, HSE06 single point with band energies (8 atoms, 75 k-points, bands at 4 k-points): 73 s on 16 vCPUs (AMD EPYC).", "Our DFT code, r²SCAN DFPT Γ-point phonons, permittivity and Born charges with their ground state (8 atoms, 75 k-points, 7×7×7 k-mesh for the density and further k-points of its own for the field's response): 34 s on 16 vCPUs (AMD EPYC).", "pydefect, finite-size charge corrections, 24 runs: 2 to 3 s each on 4 vCPUs (AMD EPYC), summing to 55 s.", "Its runs, timed or not, include those on the perfect crystal, and any on an element, but not those behind its hull of competing phases."]}}